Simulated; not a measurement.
{"formula": "V2CoIr5", "space_group": "Pbam", "property": "relaxed structure and formation energy", "method": {"name": "r²SCAN", "program": "dft", "known_error": "On magnetic metals in our tests, it missed measured formation enthalpies by 0.08 eV per atom and volumes by 2% on average. Its competing phases and elements may have used any of our builds. Put on one zero, their energies agreed within 0.13 meV per atom in nine of ten, but about one magnetic run in fifty ended in another state."}, "notes": ["A learned potential took the relaxation's first steps, and DFT finished it. No distortion of lower symmetry was looked for, except any that an order of spins or orbitals brings, so the crystal may be unstable against one.", "The values with spin–orbit coupling rest on a further run, with no atom moved and the spins started along c. All the others leave it out.", "The hull is built from a list of measured and predicted phases of these elements, in the same method. Most of those were relaxed by a learned potential and then loosely by DFT, which in a few left the potential's cell as it was.", "In our tests the cohesive energies of 22 transition metals missed by 0.4 eV per atom on average, and a compound carries its elements' errors in proportion.", "The states at the Fermi level are averaged over about 0.1 eV.", "A label such as Ir1 counts that element's sites, in the structure's order.", "The formation energy is relative to bcc V, ferromagnetic fcc Co (lower in r²SCAN than its usual form) and fcc Ir.", "Our list of phases has no other structure of this formula, so none was compared.", "r²SCAN puts the magnetic metals Cr, Fe and Co too low in energy beside many of their compounds, so one that has been made can seem unstable, most of all where that element is among its competing phases. In our tests, the formation energies of CoSb, Co₂P, Zr₂Co, HfCo₂, FeGe, FeSi and Cr₃Si lay about 0.1 to 0.2 eV per atom above measured ones, but those of Pt's alloys with Cr or Fe (CrPt₃, FePt, FePt₃ and Fe₃Pt) lay about as far below.", "r²SCAN can give a metal moments that are too large, or that the real one lacks, and can choose the wrong order."], "values": {"formation_energy_eV_per_atom": -0.457, "energy_above_hull_meV_per_atom": 34, "cohesive_energy_eV_per_atom": 6.67, "band_gap_eV": 0.0, "states_at_fermi_level_per_eV_per_atom": 0.41, "unenhanced_sommerfeld_coefficient_mJ_per_K2_per_mol_of_atoms": 0.96, "density_g_per_cm3": 17.39, "volume_Å3_per_atom": 13.39, "magnetic_order": "antiferromagnetic", "kind_of_order_is_decided_in_this_method": true, "net_moment_μB_per_formula_unit": 0.0, "formation_energy_with_spin_orbit_eV_per_atom": -0.458, "band_gap_with_spin_orbit_eV": 0.0, "states_at_fermi_level_with_spin_orbit_per_eV_per_atom": 0.43, "dimensions_of_bonding": 3, "is_polar": false, "nearest_neighbours_Å": {"V–Ir": 2.58, "Co–Ir": 2.6}, "neighbours": {"V": "10 Ir at 2.58 to 2.75 Å and 2 Co at 2.66 Å [cuboctahedron]", "Co": "8 Ir (4 at 2.60, 2 at 2.65 and 2 at 2.66 Å) and 4 V at 2.66 Å [cuboctahedron]", "Ir1": "4 V at 2.65 Å, 2 Co at 2.66 Å and 6 Ir (2 at 2.67 and 4 at 2.69 Å) [cuboctahedron]", "Ir2": "4 V (2 at 2.58, 1 at 2.74 and 1 at 2.75 Å), 2 Co at 2.60 Å and 6 Ir (2 at 2.68, 2 at 2.69 and 2 at 2.71 Å) [cuboctahedron]", "Ir3": "4 V (2 at 2.65 and 2 at 2.72 Å), 1 Co at 2.65 Å and 7 Ir at 2.66 to 2.71 Å [cuboctahedron]"}, "shortest_distances_of_other_pairs_Å": {"V–V": 3.73, "Co–Co": 3.78}, "lowest_mixture_of_other_formulas": [{"formula": "VIr3", "space_group": "P6_3/mmc", "share_of_atoms": 0.75, "formation_energy_eV_per_atom": -0.554, "structure_is_from": "the Materials Project"}, {"formula": "VIr", "space_group": "Cmmm", "share_of_atoms": 0.125, "formation_energy_eV_per_atom": -0.605, "structure_is_from": "the Materials Project"}, {"formula": "Co", "share_of_atoms": 0.125}], "energy_above_that_mixture_meV_per_atom": 34}, "structure": {"cell": {"a": 5.329, "b": 10.635, "c": 3.78}, "sites": [["V", "4g", 0.2505, 0.1227, 0], ["Co", "2b", 0, 0, 0.5], ["Ir", "2d", 0, 0.5, 0.5], ["Ir", "4g", 0.2337, 0.8802, 0], ["Ir", "4h", 0.0123, 0.2493, 0.5]], "relaxed_in": "r²SCAN", "before_relaxation": {"source": "a calculated one from the Alexandria database", "space_group": "Pbam", "cell": {"a": 5.365, "b": 10.706, "c": 3.803}, "sites": [["V", "4g", 0.2478, 0.1218, 0], ["Co", "2b", 0, 0, 0.5], ["Ir", "2d", 0, 0.5, 0.5], ["Ir", "4g", 0.235, 0.8801, 0], ["Ir", "4h", 0.0108, 0.2484, 0.5]]}}, "notes_on_the_results": {"notes": ["The VIr₃ in the mixture lies 19 meV per atom below a measured form, which is in space group Pm-3m (COD 1538096)."]}, "run_times": {"relaxation_and_ground_state": ["The learned potential PET-OMat, first guess at the structure, which DFT may not use (16 atoms): 6 s on 4 vCPUs (AMD EPYC).", "r²SCAN single point, 2 runs (16 atoms): 35 s (160 k-points, light settings) and 77 s (48 k-points, spin-polarised) on 4 vCPUs (Intel Xeon).", "r²SCAN single point, 15 runs: from 14 s (16 atoms, 160 k-points, spin-polarised, light settings) to 2.8 min (32 atoms, 224 k-points, spin-polarised) on 16 vCPUs, summing to 13 min.", "r²SCAN relaxation, 4 runs (5 steps): from 21 s (16 atoms, 180 k-points) to 2.6 min (32 atoms, 90 k-points, spin-polarised) on 16 vCPUs (Intel Xeon), summing to 6.2 min.", "r²SCAN single point with band energies (32 atoms, 224 k-points, bands at 129 k-points, spin-polarised): 5.9 min on 16 vCPUs (Intel Xeon).", "r²SCAN single point with density of states (32 atoms, 48 k-points, 384-point k-mesh for the density of states, spin-polarised): 2.5 min on 16 vCPUs (Intel Xeon).", "r²SCAN+SOC single point with density of states (32 atoms, 48 k-points, 384-point k-mesh for the density of states): 9.2 min on 16 vCPUs (Intel Xeon).", "Together these used 10 vCPU-hours."]}}